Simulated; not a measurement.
{"step": "CH3CH2I* → CH3CHI* + H*", "face": "Pt(111)", "about": "Part of a network of reactions for the thermal atomic layer deposition of Pt on itself. The slab was cut from the crystal at rev-vdW-DF2's lattice (a = 3.954 Å), and is 6.8 Å thick, with its lowest 50% of atoms held. In rev-vdW-DF2's tests of this slab with Cl, CO and an adatom, a finer k-mesh than the energies' moved an energy of adsorption by up to 0.02 eV (1.5%), a wider cell (where the site was the same) by 0.03 eV (1.7%), and more held layers by 0.04 eV (2.7%), where the percentages are of those energies' mean size.", "method": "Plane-wave PAW DFT in our DFT code. rev-vdW-DF2 made the structures and vibrations, from starts that learned potentials proposed, and r²SCAN+rVV10, optB88-vdW and RPBE are single points on those structures. optB88-vdW is close kin to rev-vdW-DF2, so their agreement shows little, and RPBE has no dispersion, so it binds large fragments too weakly. A star marks what is adsorbed. Each fragment is alone in its cell on a clean face, where a film that grows is crowded and rough. Energies are electronic, with no zero-point energy unless they say so. The slab is Pt76, with its lowest 38 atoms held, in a cell of 1.29 nm² by 25 Å, with a dipole correction. Its k-mesh is 2×2 shifted for structures and 3×3 shifted for energies, which are extrapolated from a Gaussian smearing of 0.2 eV. Each energy had a search for lower electronic states. rev-vdW-DF2's also tested for a magnet, and the other methods have spin only where it found one. Wavenumbers are with the slab held still, so by the reduced mass the stretch of a bond to one of its atoms is too low, by up to about half where that atom is much the lighter. Reactants and products are each at their lowest found, and apart, from runs that aren't among those timed here. Free molecules and solids were relaxed in rev-vdW-DF2 too, in cells and meshes of their own, and each method has one cutoff for them and the slab. Atoms count as bonded within 1.22 times the sum of their covalent radii plus 0.1 Å, and hollows of different stacking aren't told apart.", "search": "The learned potential PET-MAD began 18 scans and 40 guesses with the bonds half made, and refined the lowest, which it also tried at 24 other places. Another learned potential climbed from 32 copies of the lowest tops. DFT tried 2 of the lowest paths, and a lower one may exist. Moves between sites and conformers are taken to be faster than the step. One calculator jumped between all these structures, which is the likely cause of any warning on its trajectory's energy.", "known_errors": ["Against 15 barriers of small molecules on Ru, Rh, Ir and NiAl, derived from measurements (three are those of functionals that match molecular beams, one of them RPBE), the mean absolute error was 0.41 eV (46% of the mean size) in rev-vdW-DF2, 0.50 (55%) in r²SCAN+rVV10, 0.35 (39%) in optB88-vdW and 0.16 (18%) in RPBE. On average rev-vdW-DF2 put the 7 from the gas 0.56 eV (77%) too low, the 5 splittings on the surface 0.29 eV (31%) too low and the 3 recombinations 0.28 eV (22%) too high. In rev-vdW-DF2, 29 differences between them of over 0.2 eV (0.87 on average) were 58% off, and 86% had the right sign. So rev-vdW-DF2 missed our pass mark (0.2 eV and 25%, with differences under 50% off and 85% right in sign). RPBE met it. Trends between faces are barely tested. No measured case had a halogen, a precursor or a large ligand, or was on Mo or a silicide.", "A random 162 steps were searched again on PET-MAD alone, about three times as hard and from another seed. In rev-vdW-DF2 its top was over 0.1 eV lower (about 14% of a typical barrier) in 24, and that much higher in 11. Only 10 of the lower ones were converged saddles that lead to the products, and those were at most 0.5 eV lower.", "As a test of the program alone, VASP made r²SCAN+rVV10 single points on the same structures for 1099 steps of smaller fragments without spin. Its barriers differed from our DFT code's by a mean 0.004 eV (0.6% of their mean size), and by at most 0.03."], "outcome": "The top is a saddle that was converged on DFT's forces, with a negative curvature along its mode. DFT relaxations from its two sides gave the structures before and after it. Those could stop at 0.05 eV/Å, so either may be a shelf and no true minimum.", "top_above_the_reactants_eV": {"rev-vdW-DF2": 1.01, "r²SCAN+rVV10": 0.99, "optB88-vdW": 1.08, "RPBE": 1.17, "range": "0.18 eV, 17% of their mean size (0.09 eV without RPBE)"}, "top_above_the_free_molecule_eV": {"rev-vdW-DF2": -0.2, "r²SCAN+rVV10": -0.48, "optB88-vdW": -0.11, "RPBE": 1.01, "range": "1.49 eV, 331% of their mean size (0.37 eV without RPBE)", "signs": "differ, but only by RPBE's"}, "reaction_energy_eV": {"rev-vdW-DF2": -0.26, "r²SCAN+rVV10": -0.44, "optB88-vdW": -0.16, "RPBE": 0.06, "range": "0.50 eV, 217% of their mean size (0.28 eV without RPBE)", "signs": "differ, but only by RPBE's"}, "rates": {"about": "By transition-state theory, at kT/h over the highest in free energy of the top and the two sides, with no tunnelling, diffusion or count of equivalent paths. Where two fragments meet, a constant is per site, and is to be multiplied by both coverages. The adsorbate's atoms vibrate harmonically on a rigid slab, with imaginary modes and those under 50 cm⁻¹ raised to that, which understates the entropy of what is loosely bound.", "°C": [200, 300, 400], "forward": {"rev-vdW-DF2_zero_point_change_to_the_top_eV": -0.15, "rev-vdW-DF2_prefactor_over_the_top_at_300_°C_per_s": "2.3e+12", "log10_rate_constant_per_s": {"rev-vdW-DF2": [3.1, 4.8, 6.0], "r²SCAN+rVV10": [3.3, 5.0, 6.1], "optB88-vdW": [2.4, 4.2, 5.5], "RPBE": [1.4, 3.4, 4.8], "range": [1.9, 1.6, 1.3], "range_without_RPBE": [0.9, 0.8, 0.6]}}, "backward": {"rev-vdW-DF2_zero_point_change_to_the_top_eV": 0.01, "rev-vdW-DF2_prefactor_over_the_top_at_300_°C_per_s": "1.6e+13", "log10_rate_constant_per_s": {"rev-vdW-DF2": [-0.5, 1.9, 3.6], "r²SCAN+rVV10": [-2.2, 0.6, 2.5], "optB88-vdW": [-0.1, 2.3, 3.9], "RPBE": [1.2, 3.3, 4.8], "range": [3.4, 2.7, 2.3], "range_without_RPBE": [2.1, 1.7, 1.4]}}, "from_the_gas": {"about": "Of an ideal gas that is trapped at every collision, and then either leaves or takes this step, on 15 sites a nm².", "collisions_per_site_and_s_at_10_Pa": [6500.0, 5900.0, 5400.0], "log10_chance_per_collision": {"rev-vdW-DF2": [-0.8, -1.2, -1.5], "r²SCAN+rVV10": [0.0, 0.0, -0.1], "optB88-vdW": [-1.7, -2.0, -2.1], "RPBE": [-13.7, -11.9, -10.6], "range": [13.7, 11.9, 10.5], "range_without_RPBE": [1.7, 2.0, 2.0]}}}, "in_rev-vdW-DF2": {"apart": {"CH3CH2I*": "I to 3 Pt", "CH3CHI*": "C to 1 Pt; I to 2 Pt", "H*": "H to 3 Pt"}, "along_the_path": {"before": {"eV_against_the_top_on_the_structures_mesh": -0.92, "parting_C5–H6_Å": 1.1, "bonded": "I to 1 Pt"}, "top": {"eV_against_the_top_on_the_structures_mesh": 0.0, "parting_C5–H6_Å": 1.45, "bonded": "C to 1 Pt; H to 1 Pt; I to 1 Pt"}, "after": {"eV_against_the_top_on_the_structures_mesh": -1.03, "parting_C5–H6_Å": 2.62, "bonded": "C to 1 Pt; H to 2 Pt; I to 1 Pt"}}, "at_the_top": {"bonds_to_the_slab_Å": {"C5–Pt(s)": [2.27], "H6–Pt(s)": [1.66], "I8–Pt(s)": [2.65]}, "own_bonds_Å": {"C1–H2": 1.1, "C1–H3": 1.1, "C1–H4": 1.1, "C1–C5": 1.51, "C5–H7": 1.1, "C5–I8": 2.21}, "bader_charge_e": 0.36, "bader_charges_e": {"C1": 0.04, "H2": 0.02, "H3": 0.05, "H4": 0.03, "C5": -0.25, "H6": 0.1, "H7": 0.1, "I8": 0.27}, "work_function_eV": {"clean": 5.95, "with_it": 4.95}, "d_band_centre_of_the_bonded_atoms_when_clean_eV": -2.18, "largest_move_of_a_slab_atom_Å": 0.13, "wavenumbers_cm-1": "924i 25 49 63 96 171 243 310 350 419 477 930 951 1001 1015 1193 1348 1415 1429 1812 2927 2994 3010 3026", "structure_Å": "C1 0.00 0.00 3.35; H2 -0.05 -0.41 4.37; H3 -0.99 0.41 3.09; H4 0.72 0.83 3.33; C5 0.32 -1.09 2.36; H6 0.70 -0.13 1.33; H7 -0.36 -1.94 2.42; I8 2.31 -2.01 2.68; Pt(s) 0.10 -1.06 0.10; Pt(s) 2.75 -2.16 0.07"}}, "notes": ["No barrier was sought between the gas and its adsorbed state."], "run_times": ["a search for a fragment's poses with the learned potential PET-MAD (84 atoms): 517 s on 16 vCPUs (AMD EPYC).", "a search for a step's saddles with the learned potential PET-MAD (84 atoms): 2,976 s on 16 vCPUs (Intel Xeon).", "rev-vdW-DF2 search for a saddle and its ends in our DFT code, with the learned potential PET-MAD choosing the steps, 2 runs (84 atoms): 756 to 879 s each on 16 vCPUs (AMD EPYC, Intel Xeon).", "rev-vdW-DF2 relaxation of a slab in our DFT code (76 atoms): 85 s on 16 vCPUs (Intel Xeon).", "rev-vdW-DF2 single point on a slab in our DFT code, with a search for lower electronic states, 3 runs (76 to 84 atoms): 26 to 484 s each on 16 vCPUs (AMD EPYC).", "r²SCAN+rVV10 single point on a slab in our DFT code, with a search for lower electronic states, 2 runs (76 to 84 atoms): 201 to 378 s each on 16 vCPUs (AMD EPYC, Intel Xeon).", "optB88-vdW single point on a slab in our DFT code, with a search for lower electronic states, 2 runs (76 to 84 atoms): 106 to 121 s each on 16 vCPUs (AMD EPYC, Intel Xeon).", "RPBE single point on a slab in our DFT code, with a search for lower electronic states, 2 runs (76 to 84 atoms): 69 to 88 s each on 16 vCPUs (AMD EPYC, Intel Xeon).", "searches for saddles and their ends with a learned potential, and not DFT (84 atoms): 8 s on one shared H100.", "rev-vdW-DF2 force constants of an adsorbate by finite differences in our DFT code, 2 runs (84 atoms): 1,017 to 1,086 s each on 16 vCPUs (Intel Xeon)."]}